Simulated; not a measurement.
{"formula": "TlHgPS4", "space_group": "P2_1/m", "property": "relaxed structure and formation energy", "method": {"name": "r²SCAN+rVV10", "program": "our DFT code"}, "notes": ["The values with spin–orbit coupling rest on a further run, with no atom moved. All the others leave it out. In our tests on six compounds, our DFT code and VASP differed by 0.01 eV per atom on average in the coupling's effect on the formation energy.", "The hull is built from a list of measured and predicted phases of these elements, in the same method. Most of those were relaxed by a learned potential and then loosely by DFT, which in a few left the potential's cell as it was.", "Without spin–orbit coupling, which lowers free atoms of Tl, Pb, Bi and Po, the cohesive energy is too high.", "A label such as S1 counts that element's sites, in the structure's order.", "Our list of phases has no other structure of this formula, so none was compared.", "The gap in r²SCAN+rVV10 is typically 20 to 30% too narrow, by our tests."], "caution": "Some of these results are doubtful; see the notes after them.", "structure": {"cell": {"a": 6.111, "b": 6.814, "c": 8.508, "beta": 106.62}, "sites": [["Tl", "2e", 0.2318, 0.25, 0.07], ["Hg", "2e", 0.2307, 0.25, 0.5492], ["P", "2e", 0.8111, 0.25, 0.6994], ["S", "2e", 0.5823, 0.25, 0.4665], ["S", "2e", 0.6675, 0.25, 0.8827], ["S", "4f", 0.0313, 0.0139, 0.7181]], "relaxed_in": "r²SCAN+rVV10", "before_relaxation": {"source": "a calculated one from the Alexandria database", "space_group": "P2_1/m", "cell": {"a": 6.368, "b": 7.134, "c": 8.985, "beta": 106.25}, "sites": [["Tl", "2e", 0.1978, 0.25, 0.0676], ["Hg", "2e", 0.2546, 0.25, 0.5985], ["P", "2e", 0.8126, 0.25, 0.7082], ["S", "2e", 0.571, 0.25, 0.497], ["S", "2e", 0.6887, 0.25, 0.8914], ["S", "4f", 0.0184, 0.0214, 0.7157]]}}, "values": {"formation_energy_eV_per_atom": -0.33, "energy_above_hull_meV_per_atom": 38, "cohesive_energy_eV_per_atom": 3.04, "band_gap_eV": 1.38, "gap_is_direct": false, "least_direct_gap_eV": 1.45, "density_g_per_cm3": 5.52, "volume_Å3_per_atom": 24.25, "magnetic_order": "none", "formation_energy_with_spin_orbit_eV_per_atom": -0.306, "band_gap_with_spin_orbit_eV": 1.34, "least_direct_gap_with_spin_orbit_eV": 1.42, "dimensions_of_bonding": 3, "is_polar": false, "nearest_neighbours_Å": {"P–S": 2.0, "Hg–S": 2.44, "Tl–S": 3.28}, "neighbours": {"Tl": "9 S at 3.28 to 3.47 Å", "Hg": "5 S (1 at 2.44, 2 at 2.67 and 2 at 2.98 Å) [1 more S at 3.29 Å]", "P": "4 S (1 at 2.00 and 3 at 2.07 Å)", "S1": "1 P at 2.07 Å, 1 Hg at 2.44 Å (P–S–Hg 98°) and 1 Tl at 3.44 Å", "S2": "1 P at 2.00 Å and 4 Tl (1 at 3.36, 2 at 3.46 and 1 at 3.47 Å)", "S3": "1 P at 2.07 Å, 2 Hg at 2.67 and 2.98 Å and 2 Tl at 3.28 and 3.31 Å"}, "shortest_distances_of_other_pairs_Å": {"Hg–P": 3.18, "Tl–P": 3.45}, "lowest_mixture_of_other_formulas": [{"formula": "Tl2P2S6", "space_group": "Immm", "share_of_atoms": 0.714, "formation_energy_eV_per_atom": -0.418, "structure_is_from": "the Materials Project"}, {"formula": "HgS", "space_group": "P3_221", "share_of_atoms": 0.286, "formation_energy_eV_per_atom": -0.242, "structure_is_from": "the Materials Project"}], "energy_above_that_mixture_meV_per_atom": 38}, "notes_on_the_results": {"notes": ["DFT reaches this structure both by itself and after a learned potential has taken the relaxation's first steps. No distortion of lower symmetry was looked for, except any that an order of spins or orbitals brings, so the crystal may be unstable against one.", "The crystal's relaxation moved far from the starting structure.", "Through its 9 S, Tl shares faces with 2 Tl, 1 Hg and 1 P, edges with 2 Tl, 1 Hg and 2 P, and corners with 4 Tl, 4 Hg and 2 P. Through its 5 S, Hg shares a face with 1 Tl, edges with 1 Tl, 2 Hg and 1 P, and corners with 4 Tl and 3 P. Through its 4 S, P shares a face with 1 Tl, edges with 2 Tl and 1 Hg, and corners with 2 Tl and 3 Hg.", "The crystal's strongest bonds, judged by their lengths, formed layers before its relaxation, and now form a three-dimensional network. A bond that joins them, Tl–S, has shortened from 3.92 to 3.44 Å.", "The formation energy is relative to hcp Tl, solid Hg, black P (measured enthalpies usually start from red P or else from white P, which lies higher) and orthorhombic S₈.", "No moments survive from a start with parallel spins.", "The band gap is indirect, from the zone-boundary point k = (0.5, 0, 0) to the zone-boundary point k = (0, 0, 0.5). The least direct gap lies at the zone-boundary point k = (0, 0, 0.5). Here k is in the reciprocal axes of the conventional cell."], "on_the_method": {"known_error": "On compounds with a large volume per atom in our tests, it missed measured formation enthalpies by 0.06 eV per atom and volumes by 1.7% on average. Its competing phases and elements may have used any of our builds. Put on one zero, their energies agreed within 0.13 meV per atom in nine of ten, but about one magnetic run in fifty ended in another state."}}, "run_times": {"relaxation_and_ground_state": ["The learned potential PET-MAD, first guess at the structure, which DFT may not use (14 atoms): 14 s on 4 vCPUs (AMD EPYC).", "Our DFT code, r²SCAN+rVV10 single point, 3 runs (14 atoms, 24 k-points): from 10 s to 18 s (spin-polarised) on 4 vCPUs (Intel Xeon), summing to 43 s.", "Our DFT code, r²SCAN+rVV10 relaxation, 4 runs (14 atoms): from 7 s (24 k-points, 5 steps) to 23 s (24 k-points, 12 steps) on 16 vCPUs (Intel Xeon), summing to 48 s.", "Our DFT code, r²SCAN+rVV10 single point with band energies, 2 runs (14 atoms, 30 k-points): 7 s (bands at 34 k-points) and 9 s (bands at 87 k-points) on 16 vCPUs (Intel Xeon).", "Our DFT code, r²SCAN+rVV10 single point with band energies (14 atoms, 30 k-points, bands at 11 k-points): 12 s on 4 vCPUs (Intel Xeon).", "Our DFT code, r²SCAN+rVV10+SOC single point with band energies (14 atoms, 24 k-points, bands at 13 k-points): 9 s on 16 vCPUs (Intel Xeon).", "Together these used 24 vCPU-minutes."]}}